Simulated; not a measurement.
{"formula": "Sc6Mg2C", "space_group": "Fm-3m", "property": "relaxed structure and formation energy", "method": {"name": "r²SCAN", "program": "dft", "known_error": "On alloys and other crystals with few anions or none in our tests, it missed measured formation enthalpies by 0.05 eV per atom and volumes by 1.5% on average. Its competing phases and elements may have used one too. Put on one zero, their energies agreed within 0.13 meV per atom in nine of ten, but about one magnetic run in fifty ended in another state."}, "notes": ["A learned potential took the relaxation's first steps, and DFT finished it. No distortion of lower symmetry was looked for, except any that an order of spins or orbitals brings, so the crystal may be unstable against one.", "The hull is built from a list of measured and predicted phases of these elements, in the same method. Most of those were relaxed by a learned potential and then loosely by DFT, which in a few left the potential's cell as it was.", "In our tests the cohesive energies of 22 transition metals missed by 0.4 eV per atom on average, and a compound carries its elements' errors in proportion.", "The states at the Fermi level are averaged over about 0.1 eV.", "The formation energy is relative to hcp Sc (ferromagnetic in r²SCAN, unlike the real metal; the moments lower that metal by about 40 meV per Sc atom), hcp Mg and graphite.", "Our list of phases has no other structure of this formula, so none was compared."], "caution": "Some of these results are doubtful; see the notes after them.", "structure": {"cell": {"a": 9.241}, "sites": [["Sc", "24e", 0.2436, 0, 0], ["Mg", "8c", 0.25, 0.25, 0.25], ["C", "4a", 0, 0, 0]], "relaxed_in": "r²SCAN", "before_relaxation": {"source": "a calculated one from the Alexandria database", "space_group": "Fm-3m", "cell": {"a": 9.244}, "sites": [["Sc", "24e", 0.2441, 0, 0], ["Mg", "8c", 0.25, 0.25, 0.25], ["C", "4a", 0, 0, 0]]}}, "values": {"formation_energy_eV_per_atom": -0.23, "energy_above_hull_meV_per_atom": 0, "cohesive_energy_eV_per_atom": 4.14, "band_gap_eV": 0.0, "states_at_fermi_level_per_eV_per_atom": 0.88, "unenhanced_sommerfeld_coefficient_mJ_per_K2_per_mol_of_atoms": 2.08, "density_g_per_cm3": 2.78, "volume_Å3_per_atom": 21.92, "magnetic_order": "ferromagnetic", "kind_of_order_is_decided_in_this_method": false, "net_moment_μB_per_formula_unit": 0.57, "dimensions_of_bonding": 3, "is_polar": false, "nearest_neighbours_Å": {"Sc–C": 2.25, "Sc–Mg": 3.27}, "neighbours": {"Sc": "1 C at 2.25 Å, 8 Sc (4 at 3.18 and 4 at 3.35 Å) and 4 Mg at 3.27 Å", "Mg": "12 Sc at 3.27 Å [cuboctahedron]", "C": "6 Sc at 2.25 Å [CSc₆ octahedron]"}, "lowest_mixture_of_other_formulas": [{"formula": "Sc3MgC", "space_group": "Pm-3m", "share_of_atoms": 0.556, "formation_energy_eV_per_atom": -0.398, "structure_is_from": "OQMD"}, {"formula": "Sc4Mg3", "space_group": "I4/mmm", "share_of_atoms": 0.259, "formation_energy_eV_per_atom": -0.036, "structure_is_from": "Alexandria"}, {"formula": "Sc", "share_of_atoms": 0.185}], "energy_above_that_mixture_meV_per_atom": 0}, "notes_on_the_results": {"notes": ["The relaxed crystal is itself among the listed phases, one from Alexandria.", "The magnetic order is undecided, since a rougher run with opposed spins, which are slight within the atomic spheres, ended near or below parallel spins and wasn't followed up. DFT often gives a metal weak moments that the real one lacks, so this one's may not be real."]}, "run_times": {"relaxation_and_ground_state": ["The learned potential PET-MAD, first guess at the structure, which DFT may not use (9 atoms): 13 s on 4 vCPUs (Intel Xeon).", "r²SCAN single point, 6 runs (9 atoms): from 6 s (6×6×6 k-mesh, light settings) to 24 s (6×6×6 k-mesh, spin-polarised, light settings) on 4 vCPUs (AMD EPYC), summing to 78 s.", "r²SCAN single point, 3 runs (18 atoms, 108 k-points, spin-polarised, light settings): 12 s each on 16 vCPUs (AMD EPYC), summing to 36 s.", "r²SCAN relaxation, 2 runs (9 atoms, 6×6×6 k-mesh, spin-polarised, 4 steps): 10 s each on 16 vCPUs (AMD EPYC).", "r²SCAN single point with band energies (9 atoms, 432 k-points, bands at 45 k-points, spin-polarised): 11 s on 16 vCPUs (AMD EPYC).", "Together these used 24 vCPU-minutes."]}}